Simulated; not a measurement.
{"formula": "KCe(SO4)2", "space_group": "P-1", "property": "magnetic ordering temperature, exchange couplings and magnons", "method": {"name": "r²SCAN+U (U = 1 eV on Ce) fit to collinear orders' energies, with a classical Monte Carlo", "program": "The DFT code and UppASD 6.0.2", "known_error": "Our tests had too few crystals with such spins to give its error."}, "notes": ["These values belong to the calculated collinear order, which may well not be the real one, and another order would have others.", "The couplings are from the energies of collinear orders, with the relaxed crystal held. 18 runs were made, in cells of up to 48 atoms. The k-meshes have 16 to 32 points.", "The Curie–Weiss temperature is much rougher than an ordering temperature, and can have the wrong sign where couplings compete.", "With the same couplings, quantum spins S would have mean-field and Curie–Weiss temperatures (S + 1)/S times as large as these classical ones.", "With a U the couplings and magnons may still be too strong. Classical spins order too low, which can hide that in the temperature.", "The remaining notes are on the crystal's structure and ground state.", "In our tests on UO₂, CeO₂ and CeF₃, the gap in r²SCAN+U was about 1 to 3 eV too narrow (against the measured gaps in Chen and Kaltsoyannis, J. Phys. Chem. C 126, 11426, 2022; Lukens et al., Chemical Science, 2023; and Itoh et al., Journal of Luminescence, 2009).", "r²SCAN+U can choose the wrong magnetic order, or give one to a crystal that really has none."], "caution": "Some of these results are doubtful; see the notes after them.", "values": {"curie_temperature_K": null}, "structure": {"cell": {"a": 5.462, "b": 7.002, "c": 8.429, "alpha": 86.26, "beta": 88.5, "gamma": 88.48}, "sites": [["K", "2i", 0.2533, 0.1524, 0.3166], ["Ce", "2i", 0.182, 0.3184, 0.8001], ["S", "2i", 0.2598, 0.6735, 0.432], ["S", "2i", 0.2765, 0.8052, 0.9544], ["O", "2i", 0.0396, 0.8045, 0.4251], ["O", "2i", 0.1118, 0.6468, 0.9194], ["O", "2i", 0.1715, 0.8866, 0.0992], ["O", "2i", 0.2276, 0.5377, 0.3066], ["O", "2i", 0.2737, 0.5773, 0.5916], ["O", "2i", 0.2865, 0.9503, 0.8205], ["O", "2i", 0.4732, 0.2751, 0.0169], ["O", "2i", 0.4832, 0.7853, 0.3967]], "relaxed_in": "r²SCAN+U (U = 1 eV on Ce)", "starting_structure": "a calculated one from the Materials Project"}, "ground_state": {"method": "r²SCAN+U", "program": "dft", "energy_above_hull_meV_per_atom": 0, "magnetic_order": "ferromagnetic", "kind_of_order_is_decided_in_this_method": false}, "notes_on_the_results": {"notes": ["Because of the f moments of Ce, none of the figures below is given as a value.", "They are fitted to E = −Σ J e·e over pairs of unit vectors, so a positive J favours parallel spins. There are 7 couplings, out to 6.5 Å, which take in those of longer bonds. Of the couplings, 4 are too small to tell from none, and taken as none. The fit misses the energies by 0.00 meV per spin, where those energies span 0.02 meV per spin. The spins are Ce 1.0 μB, by the orders' net moments. Spin–orbit coupling is left out, and the functional describes the f moments of Ce badly, so what follows may be far from the truth.", "The chief couplings in meV, each with the first atom's number of such neighbours: Ce–Ce +0.01 (1 at 4.72 Å), 0.00 (2 at 5.46 Å), 0.00 (1 at 6.41 Å).", "All of one atom's couplings add up to: Ce +0.01 meV.", "Cooled in UppASD, the model ends in a spiral or canted state, under 0.01 meV per spin below this order. That gain is 22.8% of the cooled state's energy. In that state the Ce–Ce pairs at 6.41 Å that are parallel in this order have a mean cosine of −1.00.", "In a classical Monte Carlo (UppASD) the cooled state orders at 0.02 K, against 0.07 K in mean field. That state isn't the collinear order that was calculated. In one direction its order has next to no stiffness, since its layers or chains are hardly coupled or since couplings cancel, and a lone layer or chain of such spins never quite orders. So the Monte Carlo's figure is only an estimate: the temperature at which the order spreads across the finite sample that was simulated, or across one of its layers. Whether and where the real crystal orders would depend on its anisotropy and on quantum fluctuations, which are left out. The Curie–Weiss temperature is +0.06 K for these classical spins.", "The remaining notes are on the crystal's structure and ground state.", "The magnetic order is undecided, since the lowest states are too close to rank with confidence."]}, "run_times": {"this_property": ["r²SCAN+U single point, 18 runs (spin-polarised): from 31 s (24 atoms, 32 k-points) to 2.2 min (48 atoms, 24 k-points) on 16 vCPUs, summing to 22 min.", "UppASD, classical Heisenberg Monte Carlo temperature scan with the model's ground state (2 spins and 4 couplings per cell, supercells of some thousands of spins): 67 s on 16 vCPUs (AMD EPYC).", "Together these used 6.3 vCPU-hours."]}}